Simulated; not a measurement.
{"formula": "K2NaCrBr6", "space_group": "P2_1/c", "property": "relaxed structure and formation energy", "method": {"name": "r²SCAN+U+rVV10 (U = 1 eV on Cr)", "program": "dft", "known_error": "On oxides and halides with a U in our tests, it missed measured formation enthalpies by 0.03 eV per atom and volumes by 2% on average. Its competing phases and elements may have used any of our builds. Put on one zero, their energies agreed within 0.13 meV per atom in nine of ten, but about one magnetic run in fifty ended in another state."}, "notes": ["A learned potential took the relaxation's first steps, and DFT finished it. No distortion of lower symmetry was looked for, except any that an order of spins or orbitals brings, so the crystal may be unstable against one.", "The hull is built from a list of measured and predicted phases of these elements, in the same method. Most of those were relaxed by a learned potential and then loosely by DFT, which in a few left the potential's cell as it was.", "The energies of the metals with a U, and of O₂, F₂ and Cl₂, each have a shift that is fitted to measured formation enthalpies.", "A label such as Br1 counts that element's sites, in the structure's order.", "The formation energy is relative to bcc K, bcc Na, Cr's fitted energy and solid Br₂.", "Our list of phases has no other structure of this formula, so none was compared.", "In our tests on five chlorides and bromides, the gap in r²SCAN with a U was up to 1.5 eV too narrow.", "r²SCAN+U+rVV10 can choose the wrong magnetic order, or give one to a crystal that really has none."], "caution": "Some of these results are doubtful; see the notes after them.", "structure": {"cell": {"a": 7.263, "b": 7.585, "c": 12.786, "beta": 124.81}, "sites": [["K", "4e", 0.2764, 0.0746, 0.7516], ["Na", "2a", 0, 0, 0], ["Cr", "2d", 0.5, 0, 0.5], ["Br", "4e", 0.1827, 0.009, 0.267], ["Br", "4e", 0.2556, 0.6802, 0.0424], ["Br", "4e", 0.3623, 0.2174, 0.0392]], "relaxed_in": "r²SCAN+U+rVV10 (U = 1 eV on Cr)", "before_relaxation": {"source": "a calculated one from the Alexandria database", "space_group": "P2_1/c", "cell": {"a": 7.497, "b": 7.726, "c": 13.054, "beta": 124.86}, "sites": [["K", "4e", 0.2708, 0.0677, 0.7519], ["Na", "2a", 0, 0, 0], ["Cr", "2d", 0.5, 0, 0.5], ["Br", "4e", 0.188, 0.012, 0.2707], ["Br", "4e", 0.2658, 0.6815, 0.0427], ["Br", "4e", 0.3631, 0.2242, 0.0406]]}}, "values": {"formation_energy_eV_per_atom": -1.55, "energy_above_hull_meV_per_atom": 4, "band_gap_eV": 2.19, "gap_is_direct": true, "least_direct_gap_eV": 2.19, "density_g_per_cm3": 3.63, "volume_Å3_per_atom": 28.92, "magnetic_order": "ferromagnetic", "kind_of_order_is_decided_in_this_method": false, "net_moment_μB_per_formula_unit": 3.0, "dimensions_of_bonding": 3, "is_polar": false, "nearest_neighbours_Å": {"Cr–Br": 2.52, "Na–Br": 2.87, "K–Br": 3.23}, "neighbours": {"K": "8 Br at 3.23 to 3.62 Å [1 more Br at 4.12 Å]", "Na": "6 Br (2 at 2.87, 2 at 2.90 and 2 at 2.91 Å) [NaBr₆ octahedron]", "Cr": "6 Br (2 at 2.52 and 4 at 2.53 Å) [CrBr₆ octahedron]", "Br1": "1 Cr at 2.52 Å, 1 Na at 2.87 Å and 2 K at 3.26 and 3.27 Å", "Br2": "1 Cr at 2.53 Å, 1 Na at 2.91 Å and 3 K (1 at 3.23, 1 at 3.43 and 1 at 3.62 Å)", "Br3": "1 Cr at 2.53 Å, 1 Na at 2.90 Å and 3 K (1 at 3.31, 1 at 3.49 and 1 at 3.53 Å)"}, "lowest_mixture_of_other_formulas": [{"formula": "K3Cr2Br9", "space_group": "P6_3/mmc", "share_of_atoms": 0.7, "formation_energy_eV_per_atom": -1.422, "structure_is_by_analogy": true}, {"formula": "NaBr", "space_group": "Fm-3m", "share_of_atoms": 0.2, "formation_energy_eV_per_atom": -1.8, "structure_is_from": "the Materials Project"}, {"formula": "KBr", "space_group": "Fm-3m", "share_of_atoms": 0.1, "formation_energy_eV_per_atom": -1.979, "structure_is_from": "the Materials Project"}], "energy_above_that_mixture_meV_per_atom": 4}, "notes_on_the_results": {"notes": ["Through its 6 Br, Na shares corners with 6 Cr. Through its 6 Br, Cr shares corners with 6 Na. That count leaves out K.", "The magnetic order is undecided, since the lowest states are too close to rank with confidence. The spins lie 7.3 Å or more apart and hardly couple, so they would be paramagnetic at all but the lowest temperatures.", "Occupations of the d shells' natural orbitals, out of 1 for each spin, with U = 1 eV on Cr: Cr, majority 0.99 × 3, 0.42, 0.41 and minority 0.25 × 2, 0.07 × 3.", "The band gap is direct, at the zone-boundary point k = (0.5, 0.5, −0.5). Both edges of the gap belong to the majority spin. The valence bands are as high at a point near k = (0, 0, 0.17), to within 0.01 eV. Here k is in the reciprocal axes of the conventional cell."]}, "run_times": {"relaxation_and_ground_state": ["The learned potential PET-OMat, first guess at the structure, which DFT may not use (20 atoms): 7 s on 4 vCPUs (AMD EPYC).", "r²SCAN+U+rVV10 single point, 13 runs (spin-polarised): from 8 s (20 atoms, 24 k-points, light settings) to 68 s (40 atoms, 36 k-points) on 16 vCPUs, summing to 5.2 min.", "r²SCAN+U+rVV10 single point (20 atoms, 24 k-points, light settings): 29 s on 4 vCPUs (Intel Xeon).", "r²SCAN+U+rVV10 relaxation (20 atoms, 18 k-points, spin-polarised, 5 steps): 25 s on 16 vCPUs (Intel Xeon).", "r²SCAN+U+rVV10 single point with band energies, 2 runs (20 atoms, 72 k-points, spin-polarised): 34 s (bands at 16 k-points) and 44 s (bands at 54 k-points) on 16 vCPUs (Intel Xeon).", "Together these used 1.9 vCPU-hours."]}}